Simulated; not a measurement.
{"property": "binding of a point defect to a dislocation", "host": "SiC", "host_structure": "4H", "dislocation": "basal 90° Shockley partial", "burgers_vector": "1/3⟨1-100⟩, 1.78 Å long", "line": "⟨11-20⟩", "glide_plane": "(0001)", "core": "Si core", "form": "glide set, with the double-period reconstruction", "defect": "S in place of C", "series": ["Substitutes for C, and its vacancy, at the basal 90° Shockley partial (Si core; double period) in 4H-SiC, by defect", "S in place of C at the dislocations of 4H-SiC, by dislocation"], "definition": "The defect's energy in the perfect crystal less that at its best place found at the core, each over the same cell without it, so that a positive value means attraction. The defect is defined by the atoms added and removed, and may take any shape. The main value has the Fermi level at the middle of each method's own gap, and on each side the charge that HSE06 makes stable there, among those found. The cores' own bands keep their filling.", "cell": "A periodic cell of 896 atoms, 12.3 Å long along the line, has two straight dislocations of opposite sign, joined by a ribbon of single Shockley stacking fault. Each lies 19 Å from the nearest other, and the cell was strained to cancel its mean stress, except along the line. The two cores are chemically unlike. One dislocation takes the defect.", "method": "Plane-wave PAW DFT in our DFT code, at 0 K, with no vibrations or spin–orbit coupling. Every run has a cutoff of 330 eV (the middle of its fade, and below the program's default for many elements) and Gaussian smearing of 0.01 eV. r²SCAN relaxed the structures, at its own lattice. The values in HSE06 and a dielectric-dependent r²SCAN hybrid (15.1% exact exchange, which is 1/ε∞ in r²SCAN) are single points on those. Each supercell's energy follows our DFT code's search for lower electronic states, magnetic ones included. The reference is a perfect supercell of 896 atoms with the same length along the line. Forces are under 0.02 eV/Å, at the k-point (¼, ¼, ¼). Charged cells have Kumagai and Oba's correction, with r²SCAN's static permittivity (a mean of 10.0), and the two cells are aligned by the potential at the atoms farthest from the cores. A charge counts only where our own test finds its carriers bound to the defect, and not spread through the cell or along a core. A carrier that only a hybrid's own relaxation would trap is missed.", "search": "At the core the learned potential PET-MAD made 64 relaxations, from unlike sites and from random leaps. At each charge of the main search another learned potential relaxed 44 starts. DFT relaxed 21 structures: the lowest of those and some sites picked for their strain or bonding, and at other charges its own lowest and some with a bond opened. The perfect crystal was searched likewise, with 7 in DFT.", "known_errors": "This kind of calculation missed its small check against measurements. In Si, r²SCAN binds neutral O 44% and neutral B 90% more strongly than measured, and neutral Au 53% more weakly, though measurements average over sites. A weaker check of sites, mostly against images of nitride alloys, passed with 9 of 10: in eight cases in GaN, AlN and diamond (four from one experiment) r²SCAN puts the solute on the observed side of the core, as its size alone would, and in GaN it picks the dislocation that gathers more Al, but not the one that gathers more Mg. Binding energies in other hosts, and the charge levels, are unchecked. In 15 repeats, a cell with 1.8 times the atoms changed r²SCAN's binding by 0.025 eV (3%) on average, and by up to 0.08 eV (20%) for a charged dopant in GaAs. In 5, a longer line changed it by 0.016 eV (1%) on average. In 29 random cases, two searches from different seeds, one twice as wide and neither with exchanges of atoms, gave main values within 0.05 eV in 25. For a vacancy and an interstitial in SiC they differed by 0.6 and 0.7 eV (19 and 66%). In 6 cases the energy at some charge differed by over 0.1 eV, so the other charges and the levels are less sure. On 67 bindings in 14 semiconductors, r²SCAN in VASP differed by 0.024 eV (2%) on average, and at most by 0.18 eV (43%), for Cu in InP. That leaves out five in which VASP ended in another spin state, and those in which it gave no value. In 58 tests of r²SCAN, PBEsol and RPBE on small cells, these settings gave forces within 0.5% of those at 600 eV with the default cores.", "charge": {"at_the_core": 2, "in_the_perfect_crystal": 2}, "binding_energy_eV": {"r²SCAN": 1.32, "HSE06": 1.28, "dielectric-dependent r²SCAN hybrid": 1.35}, "agreement": "All find attraction. They span 0.07 eV, or 5% of their mean size.", "by_charge": {"+3": {"r²SCAN at the core": "4 Si at 2.21–2.38 Å, 1.0 μB, but not stable while the clean core is neutral, so the core itself may hold these carriers", "r²SCAN in the perfect crystal": "not calculated"}, "+2": {"r²SCAN at the core": "4 Si at 2.21–2.39 Å, 0.0 μB", "r²SCAN in the perfect crystal": "4 Si at 2.18–2.20 Å, 0.0 μB", "binding_eV": {"r²SCAN": 1.32, "HSE06": 1.28}}, "+1": {"r²SCAN at the core": "4 Si at 2.19–2.55 Å, 1.0 μB", "r²SCAN in the perfect crystal": "4 Si at 2.17–2.33 Å, 1.0 μB", "binding_eV": {"r²SCAN": 1.35, "HSE06": 1.33}}, "0": {"r²SCAN at the core": "3 Si at 2.17–2.18 Å, 0.0 μB", "r²SCAN in the perfect crystal": "4 Si at 2.16–2.49 Å, 0.0 μB", "binding_eV": {"r²SCAN": 1.52, "HSE06": 1.59}}, "−2": {"r²SCAN at the core": "leaves electrons in a band", "r²SCAN in the perfect crystal": "not calculated"}}, "charge_levels": {"about": "Transitions between the charges that count, in eV above the perfect crystal's valence edge, so with no shallow, hydrogen-like ones. HSE06 has only the charges that r²SCAN makes stable in or near its gap, at the core or in the crystal. The core's are given only within the window in which the clean core stays neutral, as judged by the clean array's bands and by opening a bond to trap two carriers.", "r²SCAN": {"crystal's_gap": 2.61, "in_the_perfect_crystal": {"+2/+1": 2.11, "+1/0": 2.38}, "window": [0.48, 2.4], "at_the_core": {"+2/+1": 2.08, "+1/0": 2.21}, "binding_eV_with_the_Fermi_level_at_the_window's_ends": [1.32, 1.52]}, "HSE06": {"crystal's_gap": 3.14, "in_the_perfect_crystal": {"+2/+1": 2.59, "+1/0": 2.8}, "window": [0.6, 2.91], "at_the_core": {"+2/0": 2.54}, "binding_eV_with_the_Fermi_level_at_the_window's_ends": [1.28, 1.59]}}, "by_place": {"about": "r²SCAN's binding at each unlike place that it relaxed, with the charge 0 there and in the perfect crystal. The crystal has hexagonal and cubic sites, and the reference is the lower, so a place of the other sort includes their difference.", "columns": ["x from the core's middle (Å)", "y", "the clean site's volume (% over the crystal's)", "nearest atoms", "binding (eV)"], "rows": [[1.9, -2.6, 4.0, "3 Si at 2.17–2.18 Å", 1.52], [1.8, -2.5, 13.0, "3 Si at 2.18–2.29 Å", 1.43], [-0.9, -2.6, 8.6, "4 Si at 2.17–2.38 Å", 0.99], [-0.9, -2.6, 8.3, "3 Si at 2.17–2.20 Å", 0.96], [0.7, -0.2, 2.7, "4 Si at 2.13–2.21 Å", 0.6], [2.7, 2.5, -4.5, "4 Si at 2.15–2.27 Å", 0.01], [-5.3, -10.3, 0.0, "4 Si at 2.21–2.23 Å", 0.01, "between the dislocations"]]}, "structures_in_r²SCAN": {"about": "Of the main states. Atoms are given in Å from the guest, with z along the line, and at the core y normal to (0001). The crystal's nearest neighbours are 1.89 Å apart. A Löwdin charge depends on its basis, and suits only a comparison of the two places.", "clean_core": {"period_ang": 6.16, "in_6.16_ang_of_line": {"rings_of_3_4_5_or_7_atoms": {"5": 4, "7": 8}, "atoms_without_their_four_usual_neighbours": {"Si bonded to 3 C and 1 Si": 4}}, "shortest_and_longest_bonds_ang": {"Si–C": [1.83, 2.04], "Si–Si": [2.33, 2.33]}, "least_and_greatest_bond_angle_deg": [94, 134]}, "at_the_core": {"ang_from_the_core's_middle": 3.1, "side": "away from the extra half-plane (stretched)", "clean_site's_Voronoi_volume_percent_over_the_crystal's": 13.0, "clean_site's_neighbours": {"Si": 4}, "electron's_potential_energy_at_the_clean_site_over_the_far_atoms'_eV": -0.56, "nearest_atoms": "4 Si at 2.21–2.39 Å", "ang_off_its_site": 0.05, "host_atoms_that_moved_over_0.3_bonds": 0, "Lowdin_charge_e": -0.08, "moment_added_to_the_cell_muB": 0.0, "charge_correction_eV": 0.27, "atoms": ["S 0.00 0.00 0.00", "Si 1.24 0.56 1.75", "Si 1.29 0.56 -1.76", "Si 0.04 -2.30 0.01", "Si -2.30 0.62 0.09", "C 0.16 -0.16 -3.08", "C 0.16 -0.16 3.11", "C 1.37 2.40 1.51", "C -2.78 -0.09 -1.54", "Si 0.67 3.13 -0.12", "C -1.79 -2.68 0.03", "C -2.79 -0.10 1.68", "C 1.54 2.38 -1.61", "C 0.97 -2.73 -1.53", "C 0.97 -2.72 1.55", "C 2.91 -0.20 1.56", "C 2.93 -0.22 -1.53"]}, "in_the_perfect_crystal": {"nearest_atoms": "4 Si at 2.18–2.20 Å", "ang_off_its_site": 0.0, "host_atoms_that_moved_over_0.3_bonds": 0, "Lowdin_charge_e": 0.0, "moment_added_to_the_cell_muB": 0.0, "charge_correction_eV": 0.28, "atoms": ["S 0.00 0.00 0.00", "Si -1.03 0.73 1.78", "Si -1.03 0.73 -1.78", "Si 2.06 0.73 0.00", "Si 0.00 -2.20 0.00", "C 0.00 0.00 -3.11", "C 0.00 0.00 3.11", "C 2.70 0.00 1.56", "C 2.70 0.00 -1.56", "C -2.70 0.00 -1.56", "C -2.70 0.00 1.56", "C 1.79 2.55 0.00", "C -0.90 2.55 -1.55", "C -0.90 2.55 1.55", "C 1.80 -2.56 0.00", "C -0.90 -2.56 -1.56", "C -0.90 -2.56 1.56"]}}, "run_times": ["r²SCAN relaxation of the host alone in the dipole's cell, with a search for lower electronic states, in our DFT code (896 atoms): 516 s on 32 vCPUs (AMD EPYC).", "a search of a defect's sites and shapes, with the learned potential PET-MAD, 2 runs (896 atoms): 267 to 308 s each on 16 vCPUs (AMD EPYC).", "r²SCAN relaxation of the defect in the dipole's cell, with a search for lower electronic states, in our DFT code, 6 runs (896 atoms): 1,019 to 4,281 s each on 32 vCPUs (AMD EPYC, Intel Xeon).", "relaxations with a learned potential, and not DFT, 9 runs (896 atoms): 7 to 15 s each on one shared H100.", "r²SCAN relaxation of the defect in the dipole's cell, with a search for lower electronic states, in our DFT code, 15 runs (896 atoms): 32 to 87 s each on one H100.", "r²SCAN relaxation of the host after the guest has left, in the dipole's cell, with a search for lower electronic states, in our DFT code (896 atoms): 37 s on one H100.", "HSE06 single point of the defect in the dipole's cell, with a search for lower electronic states, in our DFT code, 4 runs (896 atoms): 61 to 215 s each on one H100.", "HSE06 single point of the host alone in the dipole's cell, with a search for lower electronic states, in our DFT code (896 atoms): 58 s on one H200.", "r²SCAN relaxation of carriers that the clean core traps, in the dipole's cell, with a search for lower electronic states, in our DFT code, 2 runs (896 atoms): 600 to 648 s each on 32 vCPUs (AMD EPYC).", "HSE06 single point of carriers that the clean core traps, in the dipole's cell, with a search for lower electronic states, in our DFT code (896 atoms): 62 s on one H200.", "dielectric-dependent r²SCAN hybrid single point of the defect in the dipole's cell, with a search for lower electronic states, in our DFT code (896 atoms): 85 s on one H100.", "dielectric-dependent r²SCAN hybrid single point of the host alone in the dipole's cell, with a search for lower electronic states, in our DFT code (896 atoms): 86 s on one H100.", "r²SCAN relaxation of the host alone in the perfect supercell, with a search for lower electronic states, in our DFT code (896 atoms): 455 s on 32 vCPUs (AMD EPYC).", "r²SCAN relaxation of the defect in the perfect supercell, with a search for lower electronic states, in our DFT code, 2 runs (896 atoms): 843 to 1,396 s each on 32 vCPUs (AMD EPYC, Intel Xeon).", "r²SCAN relaxation of the defect in the perfect supercell, with a search for lower electronic states, in our DFT code, 5 runs (896 atoms): 32 to 64 s each on one H100.", "HSE06 single point of the defect in the perfect supercell, with a search for lower electronic states, in our DFT code, 3 runs (896 atoms): 62 to 63 s each on one H100.", "HSE06 single point of the host alone in the perfect supercell, with a search for lower electronic states, in our DFT code (896 atoms): 61 s on one H200.", "dielectric-dependent r²SCAN hybrid single point of the defect in the perfect supercell, with a search for lower electronic states, in our DFT code (896 atoms): 84 s on one H100.", "dielectric-dependent r²SCAN hybrid single point of the host alone in the perfect supercell, with a search for lower electronic states, in our DFT code (896 atoms): 88 s on one H100."]}